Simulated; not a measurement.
{"formula": "V4CuGaC2", "space_group": "P-6m2", "property": "Bader charges", "method": {"name": "r²SCAN, with Bader's analysis of the density", "program": "our DFT code", "known_error": "In our tests on over 100 crystals, our DFT code's and VASP's mean charges of an element differed by 0.01 e in the median, and by about 0.3 e at most, in perchlorates, where our DFT code's match a calculation with all the electrons."}, "notes": ["A Bader charge is not an oxidation state: in a salt it's usually smaller, and in an alloy it also counts how the atoms share the space.", "Our own script averages the atoms' charges, and gives any maximum of the density on a bond between two like atoms of a non-metal or metalloid to those atoms.", "Electrons between the atoms, as in an electride, count as an atom's unless the density has a maximum there."], "values": {"mean_charges_e": {"V": 1.23, "Cu": -0.68, "Ga": -0.64, "C": -1.79}, "mean_basin_volumes_Å3": {"V": 9.4, "Cu": 16.3, "Ga": 17.6, "C": 10.3}}, "structure": {"cell": {"a": 2.892, "c": 12.738}, "sites": [["V", "2g", 0, 0, 0.3343], ["V", "2h", "1/3", "2/3", 0.161], ["Cu", "1a", 0, 0, 0], ["Ga", "1d", "1/3", "2/3", 0.5], ["C", "2i", "2/3", "1/3", 0.2464]], "relaxed_in": "r²SCAN", "starting_structure": "a calculated one from the Open Quantum Materials Database"}, "ground_state": {"method": "r²SCAN", "program": "our DFT code", "energy_above_hull_meV_per_atom": 78, "magnetic_order": "none"}, "run_times": {"this_property": ["Our DFT code, r²SCAN single point with Bader charges (8 atoms, 1,156 k-points): 35 s on 4 vCPUs (AMD EPYC)."]}}